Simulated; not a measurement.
{"formula": "CdZnSi2P4", "space_group": "I-4", "property": "point defect", "of": {"defect": "Nd on Cd's site"}, "method": {"name": "HSE06 supercell at one k-point, with the atoms held where r²SCAN left them after a search in PBEsol, and corrected for its size, with the 4f electrons of Nd held in the core, as many as Nd³⁺ has", "program": "VASP 6.6.1, with our DFT code for the band gap and the permittivities, and pydefect 0.10.1 for the correction", "known_error": "This sort of defect wasn't checked systematically, but donors' levels deeper than 0.1 eV were 0.3 eV from measured ones on average, and anion vacancies' 0.5 eV; any level at which the 4f shell of Nd gains or loses an electron is missing, and so is any charge that needs one."}, "notes": ["Charges from +1 to −3 were calculated, in a supercell of 48 atoms whose images lie 10.2 Å apart. There, at one mean-value k-point, away from Γ, VASP relaxed 17 defect structures with PBEsol, and then, with r²SCAN, the best at each charge that the defect held. A relaxation stops, often at its first step in the second functional, once it is predicted to gain under 4 meV more in the first or 8 meV in the second, and that gain is counted. One that runs out of steps may have up to 50 meV left. The size correction (after Kumagai and Oba) uses a static permittivity of 11.6 to 11.8 by axis.", "The 4f electrons of Nd are held in the core, so any band edge, level or trapping that they would bring is left out.", "Only the nearest neighbours are listed, so longer bonds may be left out.", "The remaining notes are on the crystal's structure and ground state.", "The gap in r²SCAN is typically 20 to 30% too narrow, by our tests."], "structure": {"cell": {"a": 5.527, "c": 10.512}, "sites": [["Cd", "2a", 0, 0, 0], ["Zn", "2c", 0, 0.5, 0.25], ["Si", "2b", 0, 0, 0.5], ["Si", "2d", 0, 0.5, 0.75], ["P", "8g", 0.2183, 0.2385, 0.6304]], "relaxed_in": "r²SCAN", "starting_structure": "a calculated one from the Open Quantum Materials Database"}, "values": {"host_band_gap_eV": 2.13, "stable_charges": [1, 0], "transition_levels": [{"charges": "+1/0", "above_valence_band_eV": 1.86, "below_conduction_band_eV": 0.27}]}, "ground_state": {"method": "r²SCAN", "program": "our DFT code", "energy_above_hull_meV_per_atom": 14, "magnetic_order": "none"}, "notes_on_the_results": {"notes": ["VASP then ran HSE06 on three of the defect's structures and on the perfect cell, with the atoms held. Those are the states that were stable in r²SCAN or might become so, and the hybrid hasn't tested any other charge. The valence-band top is the perfect cell's highest level, moved by r²SCAN's step from its k-point to the true top, and the gap of 2.1 eV is HSE06's by our DFT code.", "As the Fermi level rises through the gap, the defect's charge goes from +1 to 0. (+1/0) lies 1.86 eV above the valence-band top and 0.27 eV below the conduction-band bottom. No negative state was found to be stable in the gap (though the crossing (0/−1) lies only 0.04 eV inside the conduction band).", "Counting from the valence-band top, the study from r²SCAN's energies, in the same gap, has (+1/0) at 1.85 eV; (0/−1) at 2.12 eV.", "At a charge of +1, it has 4 P at 2.74 Å, where Cd had 4 P at 2.53 Å. At a charge of 0, with one unpaired electron and 53% of the atoms' spin on one Nd, it has 4 P at 2.69 to 2.81 Å, where Cd had 4 P at 2.53 Å, and lies 0.5 Å off the site."]}, "run_times": {"this_property": ["Our DFT code, r²SCAN single point (8 atoms, 4×4×4 k-mesh): 6 s on 4 vCPUs (AMD EPYC).", "Our DFT code, HSE06 single point with band energies (8 atoms, 4×4×4 k-mesh, bands at 1 k-point): 25 s on 16 vCPUs (AMD EPYC).", "Our DFT code, r²SCAN single point with band energies (8 atoms, 128 k-points, bands at 4 k-points): 14 s on 4 vCPUs (Intel Xeon).", "Our DFT code, r²SCAN DFPT Γ-point phonons, permittivity and Born charges with their ground state (8 atoms, 5×5×5 k-mesh, further k-points of its own for the field's response): 24 s on 16 vCPUs (AMD EPYC).", "pydefect, finite-size charge corrections, 20 runs: 2 to 3 s each on 4 vCPUs, summing to 47 s.", "Its runs, timed or not, include those on the perfect crystal, and the semilocal search for the defect's structures."]}}